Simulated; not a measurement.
{"formula": "Zr4CoAg", "space_group": "P4/mmm", "property": "relaxed structure and formation energy", "method": {"name": "r²SCAN", "program": "dft", "known_error": "On magnetic metals in our tests, it missed measured formation enthalpies by 0.08 eV per atom and volumes by 2% on average. Its competing phases and elements may have used any of our builds. Put on one zero, their energies agreed within 0.13 meV per atom in nine of ten, but about one magnetic run in fifty ended in another state."}, "notes": ["A learned potential took the relaxation's first steps, and DFT finished it. No distortion of lower symmetry was looked for, except any that an order of spins or orbitals brings, so the crystal may be unstable against one.", "The hull is built from a list of measured and predicted phases of these elements, in the same method. Most of those were relaxed by a learned potential and then loosely by DFT, which in a few left the potential's cell as it was.", "In our tests the cohesive energies of 22 transition metals missed by 0.4 eV per atom on average, and a compound carries its elements' errors in proportion.", "The states at the Fermi level are averaged over about 0.1 eV.", "A label such as Zr1 counts that element's sites, in the structure's order.", "The formation energy is relative to ω-Zr (lower in r²SCAN than its usual form), ferromagnetic fcc Co (lower in r²SCAN than its usual form) and fcc Ag.", "Our list of phases has no other structure of this formula, so none was compared.", "r²SCAN puts the magnetic metals Cr, Fe and Co too low in energy beside many of their compounds, so one that has been made can seem unstable, most of all where that element is among its competing phases. In our tests, the formation energies of CoSb, Co₂P, Zr₂Co, HfCo₂, FeGe, FeSi and Cr₃Si lay about 0.1 to 0.2 eV per atom above measured ones, but those of Pt's alloys with Cr or Fe (CrPt₃, FePt, FePt₃ and Fe₃Pt) lay about as far below.", "r²SCAN can give a metal moments that are too large, or that the real one lacks, and can choose the wrong order."], "caution": "Some of these results are doubtful; see the notes after them.", "structure": {"cell": {"a": 3.226, "c": 11.518}, "sites": [["Zr", "2g", 0, 0, 0.3267], ["Zr", "2h", 0.5, 0.5, 0.1408], ["Co", "1a", 0, 0, 0], ["Ag", "1d", 0.5, 0.5, 0.5]], "relaxed_in": "r²SCAN", "before_relaxation": {"source": "a calculated one, made by putting other elements into a structure from the Materials Project or the Crystallography Open Database and relaxing it with the learned potential PET-OMat", "space_group": "P4/mmm", "cell": {"a": 3.243, "c": 11.379}, "sites": [["Zr", "2g", 0, 0, 0.3234], ["Zr", "2h", 0.5, 0.5, 0.1381], ["Co", "1a", 0, 0, 0], ["Ag", "1d", 0.5, 0.5, 0.5]]}}, "values": {"formation_energy_eV_per_atom": -0.151, "energy_above_hull_meV_per_atom": 4, "cohesive_energy_eV_per_atom": 5.21, "band_gap_eV": 0.0, "states_at_fermi_level_per_eV_per_atom": 0.5, "unenhanced_sommerfeld_coefficient_mJ_per_K2_per_mol_of_atoms": 1.18, "density_g_per_cm3": 7.36, "volume_Å3_per_atom": 19.98, "magnetic_order": "antiferromagnetic", "kind_of_order_is_decided_in_this_method": false, "net_moment_μB_per_formula_unit": 0.0, "dimensions_of_bonding": 3, "is_polar": false, "nearest_neighbours_Å": {"Zr–Co": 2.8, "Zr–Ag": 3.03}, "neighbours": {"Zr1": "4 Ag at 3.03 Å and 8 Zr (4 at 3.13 and 4 at 3.23 Å) [cuboctahedron]", "Zr2": "4 Co at 2.80 Å and 9 Zr (4 at 3.13, 4 at 3.23 and 1 at 3.24 Å)", "Co": "8 Zr at 2.80 Å and 4 Co at 3.23 Å", "Ag": "8 Zr at 3.03 Å and 4 Ag at 3.23 Å [cuboctahedron]"}, "lowest_mixture_of_other_formulas": [{"formula": "Zr2Ag", "space_group": "I4/mmm", "share_of_atoms": 0.5, "formation_energy_eV_per_atom": -0.097, "structure_is_from": "the Materials Project"}, {"formula": "ZrCo", "space_group": "Pm-3m", "share_of_atoms": 0.333, "formation_energy_eV_per_atom": -0.318, "structure_is_from": "the Materials Project"}, {"formula": "Zr", "share_of_atoms": 0.167}], "energy_above_that_mixture_meV_per_atom": 4}, "notes_on_the_results": {"notes": ["The magnetic order is undecided, since the lowest states are too close to rank with confidence."]}, "run_times": {"relaxation_and_ground_state": ["r²SCAN single point, 3 runs (6 atoms, spin-polarised): from 7 s (72 k-points) to 44 s (968 k-points) on 4 vCPUs (Intel Xeon), summing to 77 s.", "r²SCAN relaxation (6 atoms, 324 k-points, spin-polarised, 5 steps): 23 s on 4 vCPUs (Intel Xeon Platinum 8488C).", "r²SCAN single point, 9 runs (light settings): from 10 s (6 atoms, 392 k-points) to 28 s (12 atoms, 196 k-points, spin-polarised) on 4 vCPUs (AMD EPYC), summing to 2.6 min.", "r²SCAN single point, 6 runs (spin-polarised): from 11 s (12 atoms, 200 k-points, light settings) to 43 s (24 atoms, 128 k-points, light settings) on 16 vCPUs (AMD EPYC), summing to 2.4 min.", "r²SCAN single point with band energies (12 atoms, 484 k-points, bands at 102 k-points, spin-polarised): 20 s on 16 vCPUs (AMD EPYC).", "Together these used 61 vCPU-minutes."]}}